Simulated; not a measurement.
{"formula": "LiMg2Ag", "space_group": "Fm-3m", "property": "orbital make-up of the electronic states", "method": {"name": "r²SCAN, with Löwdin's projections of the states", "program": "our DFT code", "known_error": "In our tests on 61 crystals, our DFT code and VASP agreed within 0.05 eV on a centre and 1 point on a share nine times in ten, but another choice of orbitals often changes a share by 10 to 60% of itself, and typically moves a centre by 0.1 eV, or by 0.3 for an early metal's d and 0.7 for a metal's p."}, "notes": ["Our DFT code projects the states on free atoms' orbitals, made orthogonal by Löwdin's method, and our own script averages over energy, so counts and shares are approximate.", "A shell's centre is the mean energy of the middle 80% of its filled states, over all its element's atoms, and its marks are the means around their 10% and 90% points. Its count includes its share of the bonds, so a formally empty shell has one too.", "Energies are from the Fermi level, and states are counted down to −12 eV. A shell may have gaps between its marks, so its centre is a mean and needn't be a level. Weight in a distant band can pull a mark far out, and the centre too.", "Densities of states are of both spins, and are converged to about 5%, except beside narrow peaks and in dips. Those at the Fermi level are averaged over about 0.1 eV, so beside a steep edge they take in its tail."], "caution": "Some of these results are doubtful; see the notes after them.", "structure": {"cell": {"a": 6.642}, "sites": [["Li", "4a", 0, 0, 0], ["Mg", "8c", 0.25, 0.25, 0.25], ["Ag", "4b", 0.5, 0.5, 0.5]], "relaxed_in": "r²SCAN", "starting_structure": "a calculated one from the Open Quantum Materials Database"}, "values": {"filled_shells": {"Ag 4d": {"electrons_per_atom": 9.9, "centre_eV": -5.25, "lower_mark_eV": -5.5, "upper_mark_eV": -4.9}}, "states_at_the_fermi_level_per_eV_per_atom": 0.32, "mean_states_per_eV_per_atom_in_ranges_from_the_fermi_level": {"−1.5 to 0 eV": 0.34, "−0.3 to 0 eV": 0.34, "0 to 0.3 eV": 0.31, "0 to 1.5 eV": 0.25}, "shares_at_the_fermi_level_percent": {"Ag 4d": 2, "the rest": 98}, "states_at_the_fermi_level_per_eV_per_atom_of_its_element": {"Ag 4d": 0.025}}, "ground_state": {"method": "r²SCAN", "program": "our DFT code", "energy_above_hull_meV_per_atom": 0, "magnetic_order": "none"}, "notes_on_the_results": {"notes": ["Within 1.5 eV of the Fermi level the density of states, per eV and atom and averaged over about 0.1 eV, is highest (0.40) at −0.80 eV. It stays above half of that from −2.33 to +1.18 eV, which reaches beyond those 1.5 eV. Within 1.5 eV of the Fermi level it is lowest (0.16) at the upper end of that range.", "The rest of the states lies in shells that aren't named, such as most elements' outer s, or in no orbital, as between the atoms. At the Fermi level it is so large that the named shells are a poor description. Most metals' empty p shells aren't projected on, so their neighbours' counts and shares take in part of that weight."]}, "run_times": {"this_property": ["Our DFT code, r²SCAN single point with density of states (4 atoms, 9×9×9 k-mesh, 17×17×17 k-mesh for the density of states): 13 s on 4 vCPUs (Intel Xeon)."]}}